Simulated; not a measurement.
{"formula": "La2USe5", "space_group": "Pnma", "property": "refractive index and optical absorption", "method": {"name": "r²SCAN+rVV10 by independent particles, moved to HSE06's gap, without excitons, local fields, phonons or spin–orbit coupling", "program": "dft", "known_error": "In our test on PbTe, whose gap spin–orbit coupling nearly closes, this method falsely made it a solar cell of 28% efficiency."}, "notes": ["Spin–orbit coupling, which is left out, splits a partly filled f shell, and may change the gap and this spectrum markedly.", "The onsets share the error of HSE06's gap. We have no test on such magnets, and in our tests on four magnetic dioxides of actinides HSE06 missed the measured gap by 0.3 eV on average.", "The remaining notes are on the crystal's structure and ground state.", "A partly filled 5f shell has several states in r²SCAN, and a calculation can end in one that is up to 0.1 eV per atom above the lowest, with another gap and another ranking of the magnetic orders.", "The ground state's moments on uranium are the spins alone, without the orbital moments that spin–orbit coupling brings. The real moments on uranium, and their order, may be quite different, or they may vanish.", "r²SCAN puts the filled 5f levels of uranium too high and the empty ones too low, so the real gap may be much wider than r²SCAN's.", "The ground state's band edges weren't searched for again with spin–orbit coupling, so its gap with that may be too wide. The ground state's two gaps alone don't show whether spin–orbit coupling has inverted the bands.", "With spin–orbit coupling a gap in r²SCAN+rVV10 is usually too narrow, unless the bands are inverted, so it needn't be nearer the real one than the gap without.", "r²SCAN+rVV10 can choose the wrong magnetic order, or give one to a crystal that really has none."], "caution": "Some of these results are doubtful; see the notes after them.", "structure": {"cell": {"a": 12.398, "b": 8.6, "c": 7.901}, "sites": [["La", "8d", 0.176, 0.0009, 0.031], ["U", "4c", 0.0102, 0.25, 0.5733], ["Se", "4c", 0.0011, 0.25, 0.9568], ["Se", "4c", 0.1875, 0.25, 0.3362], ["Se", "4c", 0.2852, 0.25, 0.8095], ["Se", "8d", 0.0909, 0.5424, 0.6672]], "relaxed_in": "r²SCAN+rVV10", "starting_structure": "a calculated one from the Materials Project"}, "values": {"refractive_index_at_long_wavelengths": 2.84, "electronic_permittivity": 8.09, "refractive_index_at_589_nm": 3.13, "refractive_index_at_589_nm_by_polarisation": {"along a": 3.01, "along b": 3.3, "along c": 3.07}, "birefringence_at_long_wavelengths": 0.152, "birefringence_at_589_nm": 0.289, "abbe_number": null, "onset_of_direct_absorption_at_1_per_μm_eV": 1.54, "onset_above_band_gap_eV": 0.02, "onset_of_direct_absorption_at_10_per_μm_eV": 2.84, "direct_absorption_at_589_nm_per_μm": 3.4, "efficiency_of_an_ideal_solar_cell_0.5_μm_thick_by_direct_absorption_percent": 28.0}, "ground_state": {"method": "r²SCAN+rVV10", "program": "dft", "energy_above_hull_meV_per_atom": 0, "magnetic_order": "antiferromagnetic", "kind_of_order_is_decided_in_this_method": false}, "notes_on_the_results": {"notes": ["Spin–orbit coupling takes much of r²SCAN+rVV10's gap, so this spectrum, which lacks it, may be far from the real one.", "Every transition is moved up by 1.14 eV, which makes the least direct gap 1.52 eV, as in HSE06. That is also its band gap.", "The transition across r²SCAN+rVV10's least direct gap, at Γ, is weak: its Kane energy 2|p|²/m is 0.04 eV, as a mean over polarisations (0.00 along a, 0.13 along b and 0.00 along c). The first transition at that point whose mean Kane energy is 1 eV or more lies 2.55 eV higher.", "Some polarisation reaches 1 per μm at 1.52 eV, and at 1.99 eV all of them do, a spread of 0.47 eV. By axis, it is first reached at 1.99 eV along a, 1.52 eV along b and 1.91 eV along c. In between, the strongest absorption falls back to 0.61 per μm, at 1.86 eV.", "Up to 9 eV, the mean ε₂, smoothed by 0.1 eV, has peaks of 1.1 at 1.7 eV, 1.4 at 2.2 eV and 10 at 7.3 eV.", "Light of 589 nm lies above the direct gap, so the index there is the real part of a complex one, which we haven't tested and which can change fast with the wavelength. The mean index rises by 0.1815 from 656 to 486 nm, for an Abbe number of 11.8, which doesn't count, since the crystal absorbs at or near those wavelengths.", "Sunlight (AM1.5G) offers 28.2 mA/cm² above the band gap of 1.52 eV, of which a film 500 nm thick on a mirror, with no reflection at its front, absorbs 24.9. With only the radiative loss of a perfect absorber with that gap, a film's efficiency would be 28.0%. That is as uncertain as the absorption near the edge.", "The shift exceeds the gap that it corrects, so the strength of the absorption near the edge is uncertain. Where that absorption is strong, the index is uncertain too, even at long wavelengths. In a magnet one shift for all transitions is crude, and those within an ion's own shell, which colour many such crystals, are missing. With uranium, spin–orbit coupling could lower the edge by anything from almost nothing to about 1.2 eV, and no value from this spectrum is corrected for that. If p, d or f levels of uranium form a band edge, spin–orbit coupling mixes them, which can brighten a weak or forbidden transition, though not one that parity forbids, and can shrink the spread between polarisations. r²SCAN+rVV10 misplaces the f levels of La and uranium, so the transitions from or to them are unreliable.", "The remaining notes are on the crystal's structure and ground state.", "The magnetic order is undecided, since the lowest states are too close to rank with confidence.", "The gap depends on the order: in r²SCAN+rVV10 and on the same k-points, another state, with a net moment of 2.0 μB per formula unit, has a gap that is 0.11 eV narrower."]}, "run_times": {"this_property": ["HSE06 single point with band energies, 2 runs (32 atoms, 8 k-points, bands at 4 k-points, spin-polarised): 26 to 36 min each on 32 vCPUs (AMD EPYC).", "PBEsol+U single point, 2 runs (32 atoms, 4 k-points, spin-polarised): 57 s to 1.8 min each on 4 vCPUs (AMD EPYC).", "PBEsol+U search for the lowest filling of the orbitals (32 atoms, 4 k-points, spin-polarised, light settings): 4.2 min on 16 vCPUs (AMD EPYC).", "r²SCAN+rVV10 single point with independent-particle optics, 2 runs (32 atoms, 75 k-points, spin-polarised): 6.8 min (1 k-point for the optics, 184 empty bands) and 2.3 h (295 empty bands, k·p interpolation between the k-points) on 16 vCPUs (AMD EPYC).", "Together these used 73 vCPU-hours."]}}